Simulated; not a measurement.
{"formula": "Sm4N2S3", "space_group": "C2/m", "property": "Seebeck coefficient against doping and temperature", "of": {"carriers": "holes"}, "method": {"name": "Boltzmann equation at a constant relaxation time, on r²SCAN's bands with spin–orbit coupling", "program": "VASP 6.6.1 and BoltzTraP2 26.3.1", "known_error": "In our only tests with gaps over 1 eV in r²SCAN, on three oxides and TiCoSb, whose gaps reach 2.2 eV, it fell short of all 14 measured coefficients, typically by a third."}, "notes": ["The bands are VASP's, with its own PAW files, since our DFT code can't give spin–orbit coupling with the PAW files that we made to hold 4f in the core. So their gap without the coupling can differ from the ground state's.", "BoltzTraP2 interpolated the bands from 409 k-points that symmetry leaves distinct, and misses further points near the edges by about 1 meV.", "Each mass is that of one parabolic band with as many holes and the same conductivity or Seebeck coefficient.", "The values without an axis are for grains of all orientations side by side. In so low a symmetry the axes are the conductivity's principal ones, which are found anew at each doping and temperature.", "While one sign of carrier conducts, the coefficient depends on how the relaxation time changes with energy, and not on its length. The second set of values has scattering in proportion to the density of states, which in doped crystals missed measurements by more, nearly always falling short, and sometimes had the wrong sign.", "The highest power factor is sought among the dopings of 10¹⁷ to 10²¹ per cm³ that give the coefficient the carriers' own sign, and leave the Fermi level within 0.5 eV of the gap.", "Doping only moves the Fermi level in the static crystal's bands, which is crude at 10²¹ per cm³. Phonon drag and polarons are left out, and whether the crystal can be so doped or so heated isn't calculated.", "The remaining notes are on the crystal's structure and ground state.", "Sm is calculated as trivalent, with its 4f electrons held in the core, so their moment and levels are left out. Its PAW file is pslibrary's, regenerated with an added f projector that was set by agreement with VASP.", "Sm's empty 4f level may really lie below the conduction band, and narrow the gap.", "The gap in r²SCAN is typically 20 to 30% too narrow, by our tests."], "caution": "Some of these results are doubtful; see the notes after them.", "structure": {"cell": {"a": 13.246, "b": 3.927, "c": 10.137, "beta": 128.82}, "sites": [["Sm", "4i", 0.2439, 0, 0.3529], ["Sm", "4i", 0.4367, 0, 0.1441], ["N", "4i", 0.3543, 0, 0.6397], ["S", "2a", 0, 0, 0], ["S", "4i", 0.1698, 0, 0.781]], "relaxed_in": "r²SCAN", "starting_structure": "a measured one from the Crystallography Open Database"}, "values": {"net_doping_per_cm3": [1e+18, 1e+19, 1e+20, 1e+21], "seebeck_coefficient_microvolt_per_K": {"300 K": [518, 323, 148, 33], "600 K": [615, 418, 227, 74], "900 K": [671, 474, 279, 112]}, "seebeck_coefficient_with_scattering_by_density_of_states_microvolt_per_K": {"300 K": [453, 259, 95, 15], "600 K": [553, 356, 171, 26], "900 K": [609, 411, 218, 47]}, "seebeck_coefficient_by_axis_microvolt_per_K": {"best conducting": {"300 K": [520, 324, 149, 31], "600 K": [615, 418, 226, 69], "900 K": [668, 470, 275, 105]}, "second": {"300 K": [521, 325, 151, 38], "600 K": [621, 423, 233, 81], "900 K": [678, 481, 286, 118]}, "third": {"300 K": [496, 301, 125, 43], "600 K": [595, 398, 211, 124], "900 K": [686, 489, 301, 182]}}, "conductivity_over_relaxation_time_1e18_per_ohm_m_s": {"300 K": [0.034, 0.33, 3.2, 24], "600 K": [0.03, 0.3, 2.9, 22], "900 K": [0.025, 0.25, 2.5, 19]}, "conductivity_over_relaxation_time_by_axis_1e18_per_ohm_m_s": {"best conducting": {"300 K": [0.073, 0.72, 6.9, 52], "600 K": [0.065, 0.65, 6.3, 47], "900 K": [0.055, 0.55, 5.3, 40]}, "second": {"300 K": [0.021, 0.21, 2.0, 16], "600 K": [0.019, 0.19, 1.9, 15], "900 K": [0.017, 0.17, 1.7, 14]}, "third": {"300 K": [0.0068, 0.067, 0.57, 2.8], "600 K": [0.005, 0.049, 0.45, 3.2], "900 K": [0.0042, 0.041, 0.4, 3.5]}}, "undoped_seebeck_coefficient_microvolt_per_K": {"900 K": -9}, "undoped_seebeck_coefficient_with_scattering_by_density_of_states_microvolt_per_K": {"900 K": 18}, "undoped_seebeck_coefficient_by_axis_microvolt_per_K": {"best conducting": {"900 K": -588}, "second": {"900 K": 982}, "third": {"900 K": -633}}, "undoped_conductivity_over_relaxation_time_1e18_per_ohm_m_s": {"900 K": 0.00053}, "undoped_conductivity_over_relaxation_time_by_axis_1e18_per_ohm_m_s": {"best conducting": {"900 K": 0.00079}, "second": {"900 K": 0.00059}, "third": {"900 K": 0.00021}}, "undoped_carriers_of_each_sign_per_cm3": {"900 K": 1e+16}, "fermi_level_below_the_valence_band_top_eV": {"300 K": [-0.09, -0.03, 0.05, 0.25], "600 K": [-0.24, -0.12, 0.01, 0.23], "900 K": [-0.42, -0.24, -0.05, 0.2]}, "conductivity_mass_in_electron_masses": {"300 K": [0.84, 0.84, 0.89, 1.2], "600 K": [0.95, 0.95, 0.99, 1.3], "900 K": [1.1, 1.1, 1.1, 1.5]}, "seebeck_mass_in_electron_masses": {"300 K": [1.2, 1.2, 1.3, 1.1], "600 K": [1.3, 1.3, 1.3, 1.3], "900 K": [1.3, 1.3, 1.3, 1.4]}, "highest_power_factor_over_relaxation_time_1e10_W_per_m_K2_s": {"300 K": 7.1, "600 K": 17, "900 K": 27}, "doping_at_that_power_factor_per_cm3": {"300 K": 2e+20, "600 K": 3e+20, "900 K": 5e+20}, "seebeck_coefficient_at_that_power_factor_microvolt_per_K": {"300 K": 122, "600 K": 152, "900 K": 161}, "gap_of_these_bands_eV": 1.57}, "ground_state": {"method": "r²SCAN", "program": "our DFT code", "energy_above_hull_meV_per_atom": 0, "magnetic_order_without_4f_moments": "none"}, "notes_on_the_results": {"notes": ["The bands have a gap of 1.57 eV, against a gap of 1.57 eV without spin–orbit coupling. The 4f electrons of Sm are held in the core. That leaves out their moments, which would scatter the carriers, and their levels, which may lie in the gap and trap them.", "Within 0.3 eV of their top, the valence bands have maxima at the zone-boundary point k = (1, 0, −0.5) (one valley). Here k is in the reciprocal axes of the conventional cell. Valleys with a barrier of under 15 meV between them count as one.", "The undoped values hang on the gap, and the coefficient above all on the assumption that electrons and holes have the same relaxation time. At 900 K the two sets disagree even in its sign, so the bands alone don't settle it. At 900 K they hold only for a perfect crystal, since a real one's defects can outnumber so few carriers. At 300 and 600 K the gap is too wide for the sums to give them.", "The remaining notes are on the crystal's structure and ground state.", "Learned potentials relaxed some other structures of this formula and put them higher, and DFT didn't calculate them, so one may still be lower."]}, "run_times": {"this_property": ["VASP, r²SCAN single point, 2 runs (9 atoms): 59 s (24 k-points, light settings) and 2.7 min (108 k-points) on 4 vCPUs (AMD EPYC).", "VASP, r²SCAN single point with band energies (9 atoms, 48 k-points, bands at 169 k-points): 7.2 min on 4 vCPUs (AMD EPYC).", "VASP, r²SCAN+SOC single point with band energies, 3 runs (9 atoms, 48 k-points): from 9.8 min (bands at 55 k-points) to 25 min (bands at 232 k-points) on 16 vCPUs (AMD EPYC), summing to 53 min.", "BoltzTraP2, band interpolation and Boltzmann transport (9 atoms, 7 bands, 409 irreducible k-points): 6 s on 4 vCPUs (AMD EPYC).", "BoltzTraP2, band interpolation and search for valleys (9 atoms, 7 bands, 409 irreducible k-points): 4 s on 4 vCPUs (AMD EPYC).", "Together these used 15 vCPU-hours."]}}